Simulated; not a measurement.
{"formula": "YbZnF4", "space_group": "P2_1/c", "property": "band gap", "method": {"name": "HSE06, without phonons or spin–orbit coupling", "program": "dft", "known_error": "We have no test on such magnets, and in our tests on 44 magnetic insulators of 3d metals HSE06 missed the measured gap by 0.7 eV on average."}, "notes": ["HSE06 with spin–orbit coupling isn't set up here for magnets.", "Spin–orbit coupling, which is left out, splits a partly filled f shell, and may change this gap markedly.", "Coordinates of k are in the reciprocal axes of the conventional cell.", "The remaining notes are on the crystal's structure and ground state.", "r²SCAN binds trivalent Yb too weakly, by about 0.6 eV for each Yb atom beyond its usual error, and divalent YbCl₂ by 0.4, in our tests against measurement. It also puts Yb's filled 4f levels too high, which narrows the gap of a compound of divalent Yb or closes it.", "r²SCAN can give a metal moments that are too large, or that the real one lacks, and can choose the wrong order."], "caution": "The crystal's structure or ground state is in some doubt; see the notes after the results.", "values": {"band_gap_eV": 0.28, "gap_type": "direct", "valence_top_at": "zone-boundary point k = (0.5, 0, −0.5)", "conduction_bottom_at": "zone-boundary point k = (0.5, 0, −0.5)", "least_direct_gap_eV": 0.28, "band_gap_with_spin_orbit_eV": null, "sizes_of_the_largest_moments_within_atomic_spheres_μB": {"Yb": 0.5}}, "structure": {"cell": {"a": 6.572, "b": 6.785, "c": 7.841, "beta": 120.34}, "sites": [["Yb", "4e", 0.1867, 0.1288, 0.4183], ["Zn", "4e", 0.3641, 0.6157, 0.5832], ["F", "4e", 0.0862, 0.0315, 0.8651], ["F", "4e", 0.1464, 0.6556, 0.0478], ["F", "4e", 0.3206, 0.2408, 0.2255], ["F", "4e", 0.3952, 0.6221, 0.8624]], "relaxed_in": "r²SCAN", "starting_structure": "a guess, made by putting other elements into another crystal's structure, and relaxing or resizing it with learned potentials"}, "ground_state": {"method": "r²SCAN", "program": "dft", "energy_above_hull_meV_per_atom": 112, "band_gap_eV": 0.0, "band_gap_with_spin_orbit_eV": 0.0, "magnetic_order": "antiferromagnetic"}, "notes_on_the_results": {"notes": ["The valence bands are as high at the zone-boundary point k = (0, 0.5, 0.5), to within 0.01 eV.", "The remaining notes are on the crystal's structure and ground state.", "Another structure of this formula, one built by analogy in space group I4_1/a, lies 32 meV per atom below the crystal.", "Against the structure on which the magnetic orders were first compared, the lowest one's relaxation shifts atoms by up to 0.06 Å.", "The ground state's Fermi level lies less than 0.1 eV above a gap of about 0.6 eV, with 2 electrons between them for every 24 atoms.", "With an open 4f shell on Yb, the crystal may really have a gap: in our tests r²SCAN left none in NaYbS₂, to which HSE06 gave 2.2 eV."]}, "run_times": {"this_property": ["HSE06 single point with band energies, with its SCF unconverged, 2 runs (24 atoms, 48 k-points, spin-polarised): 6.9 min (bands at 6 k-points) and 8.2 min (bands at 5 k-points) on 16 vCPUs (Intel Xeon).", "HSE06 single point with band energies, 2 runs (24 atoms, 48 k-points, spin-polarised): 99 min (bands at 5 k-points) and 2.0 h (bands at 6 k-points) on 16 vCPUs (Intel Xeon).", "Together these used 62 vCPU-hours."]}}